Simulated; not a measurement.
{"material": "amorphous Ge₈Se₆₀Te₃₂", "family": "infrared chalcogenide glasses", "design": {"base": "Se", "second": "Ge", "second_percent": 8, "third": "Te", "third_percent": 32, "fourth": null, "fourth_percent": 0}, "nominal_atomic_percent": {"Ge": 8.0, "Se": 60.0, "Te": 32.0}, "method": "One cell of this glass. A learned potential (a NEP) made a melt of about 100 atoms at 1400 K. The DFT code then cooled it on r²SCAN+rVV10's own forces, from 1200 to 300 K at 14 K/ps under 0.3 GPa, at Γ, with large-core PAW datasets, a cutoff of 300 eV, a smearing of 0.15 eV, steps of 10 fs and a loose convergence of the electrons. It then relaxed the atoms and the volume at 0 K, with its usual datasets. One cell's values scatter about the glass's. The load was chosen to bring six trial glasses near their measured densities when a learned potential cooled them. So fast a quench leaves more disorder than a real glass has, and the composition may really crystallise or unmix. The DFT code calculated the cells in r²SCAN+rVV10 at Γ, without spin. A cell counts as relaxed if no force is over 0.15 eV/Å. A learned potential proposes how the ions follow a strain or a field, and directions in which it slides are pinned. That can leave one cell's modulus a fifth too high. The moduli are Voigt's averages, an upper bound. Neighbours are counted within 0.4 Å of the sum of their covalent radii but not across four-membered rings, and their means are over the atoms. The mean bond length averages each kind of bond's median. The formation energy is from the elements' crystals, in the same build and at the same cutoff but on their own k-meshes, with no correction. The electrons' responses are plain r²SCAN's. ε∞ and the Born charges are by perturbation theory, on a shifted 2×2×2 mesh. The spectrum is the DFT code's, of independent electrons on a 2×2×2 mesh, with the empty bands raised by HSE06's shift. Tauc's line is fitted where α is 100,000 to 400,000 per cm. The index is at 1550 nm, from that spectrum alone. The index leaves out the defects' absorption, below the Tauc gap or under 0.25 eV in r²SCAN. From that cut up to the foot of the range of Tauc's fit, or to 0.2 eV above the cut if that is higher, ε₂ is capped by a curve of Tauc's form, (1 − cut/E)², which is scaled to meet the spectrum there, so that ε₂ falls to zero with no step. That shape is a choice. The cut, and the share of ε₂ that the cap keeps, are the whole glass's. A nearly gapless cell's index can be a fifth from the others'. In plain r²SCAN this cell's gap is 0.41 eV at Γ, but 0.30 eV on the spectrum's mesh, so a gap at Γ overstates its band gap.", "check_against_measurements": "None of these values has been checked against measurements.", "atoms_in_the_cell": {"Ge": 8, "Se": 60, "Te": 32}, "density_g_per_cm3": 4.796, "youngs_modulus_gpa": null, "mean_coordination": 2.22, "mean_bond_length_angstrom": 2.504, "formation_energy_ev_per_atom": 0.027, "static_dielectric_constant": 14.496, "refractive_index": 3.098, "tauc_gap_ev": 1.132, "bulk_modulus_gpa": null, "shear_modulus_gpa": null, "electronic_dielectric_constant": 10.664, "hse06_gap_between_levels_at_gamma_ev": 0.63, "failures": [], "structure_relaxed_by_dft": {"cubic_cell_side_angstrom": 14.821, "positions_angstrom": {"Ge": [[11.964, 1.329, 10.458], [1.457, 1.24, 13.364], [11.468, 10.506, 4.816], [4.309, 8.268, 0.6], [12.206, 9.514, 10.463], [7.687, 12.421, 12.488], [0.639, 13.911, 1.138], [10.658, 12.953, 10.226]], "Se": [[9.95, 2.024, 11.53], [4.811, 11.301, 5.157], [14.057, 4.841, 3.48], [13.327, 3.961, 12.59], [14.544, 6.57, 0.076], [2.43, 7.661, 10.898], [7.04, 11.533, 5.37], [2.9, 1.711, 8.245], [7.709, 5.539, 5.844], [7.534, 10.495, 11.035], [1.803, 3.427, 2.023], [6.999, 12.255, 14.738], [14.047, 8.878, 9.112], [0.91, 12.122, 2.666], [4.891, 2.988, 3.777], [4.087, 11.05, 13.335], [9.358, 3.932, 5.689], [5.064, 7.829, 4.283], [3.738, 1.97, 1.99], [2.886, 3.939, 11.197], [9.927, 8.84, 5.648], [14.052, 13.375, 14.1], [9.095, 5.762, 0.932], [11.166, 1.472, 8.218], [7.561, 13.492, 3.815], [11.707, 9.145, 13.997], [9.442, 9.661, 14.373], [13.496, 9.907, 5.823], [3.748, 12.626, 6.933], [10.893, 10.9, 9.024], [8.625, 8.447, 3.744], [1.09, 0.594, 11.104], [5.236, 8.978, 13.343], [12.287, 5.948, 0.141], [2.848, 3.187, 13.407], [7.315, 6.828, 10.298], [7.608, 4.556, 9.594], [6.106, 5.228, 13.454], [2.85, 6.52, 14.713], [12.803, 13.914, 10.546], [12.833, 10.588, 12.498], [1.101, 2.231, 5.374], [4.326, 2.573, 9.883], [3.727, 6.509, 9.247], [0.458, 13.365, 4.698], [6.799, 0.73, 6.361], [14.438, 6.298, 6.85], [11.601, 10.371, 2.468], [6.322, 14.187, 11.644], [2.663, 5.585, 2.119], [9.022, 0.722, 0.322], [12.458, 0.347, 14.251], [5.516, 13.987, 3.032], [3.298, 10.136, 1.623], [2.641, 14.516, 14.744], [14.717, 0.945, 2.301], [5.927, 7.35, 2.142], [11.157, 7.441, 11.024], [10.008, 12.878, 12.5], [13.781, 2.873, 10.581]], "Te": [[10.578, 6.907, 8.569], [5.504, 10.956, 9.577], [4.709, 0.757, 5.224], [6.484, 1.271, 14.776], [10.244, 2.611, 13.997], [6.626, 2.863, 12.595], [1.607, 10.486, 13.168], [6.315, 13.549, 9.144], [8.898, 2.46, 3.515], [10.549, 7.551, 2.327], [11.915, 4.481, 2.355], [8.162, 6.52, 12.657], [1.183, 11.354, 10.547], [1.786, 3.842, 7.198], [10.573, 12.844, 5.489], [11.8, 14.115, 3.347], [3.089, 7.794, 7.101], [9.223, 11.578, 1.271], [3.634, 5.73, 5.311], [1.831, 8.683, 3.174], [1.379, 11.77, 6.415], [13.852, 1.265, 6.678], [12.35, 5.067, 7.675], [7.425, 4.36, 2.258], [13.85, 7.439, 4.605], [14.08, 2.313, 14.7], [0.015, 6.99, 10.671], [2.788, 13.546, 10.787], [14.475, 8.768, 1.491], [6.046, 4.598, 7.599], [11.948, 1.676, 4.695], [9.229, 14.529, 8.636]]}}, "notes_on_the_results": {"why_null": "Values of youngs_modulus_gpa, bulk_modulus_gpa and shear_modulus_gpa that aren't known to be sound are left out."}, "run_times": ["melt and quench on a learned NEP in LAMMPS, and an anneal on PET-MAD-S 1.6, of which only 4 hot melts are used here, 6 runs (100 atoms): 864 to 1,839 s each on 4 vCPUs (AMD EPYC).", "r²SCAN+rVV10 dynamics in the DFT code, for one of a quench's four stages, 16 runs (100 atoms): 171 to 221 s each on one H100.", "r²SCAN+rVV10 relaxation, 4 runs (100 atoms): 233 to 377 s each on 8 vCPUs (AMD EPYC, Intel Xeon).", "r²SCAN optical spectrum and HSE06 levels in the DFT code, 4 runs (100 atoms): 149 to 468 s each on 16 vCPUs (AMD EPYC, Intel Xeon).", "r²SCAN+rVV10 elastic constants in the DFT code, with the ions' moves proposed by the learned potential PET-MAD-S 1.6, 4 runs (100 atoms): 195 to 360 s each on 16 vCPUs (AMD EPYC).", "r²SCAN response to a field in the DFT code, 4 runs (100 atoms): 23 to 34 s each on one H100.", "r²SCAN+rVV10 force constants in the DFT code, along moves proposed by the learned potential PET-MAD-S 1.6, 4 runs (100 atoms): 165 to 496 s each on 16 vCPUs (AMD EPYC, Intel Xeon)."]}